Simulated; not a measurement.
{"formula": "ThOs2Si2", "space_group": "I4/mmm", "property": "Mössbauer parameters", "of": {"nucleus": "189Os"}, "method": {"name": "r²SCAN", "program": "dft", "known_error": "These runs use's own PAW data, which differ from the ground state's."}, "notes": ["The parameters are for atoms at rest. Velocities are for the γ ray of 36.2 keV. The coupling is eQVzz, for the ground level's tabulated quadrupole moment Q of +860 mb (Stone, IAEA, INDC(NDS)-0833, 2021).", "The isomer shift is against a source of ¹⁸⁹Ir, from the density at the nucleus by a straight line that is fitted to the measured shifts of 5 sites. So few sites, none of them in an alloy, make the known error itself unsure, and three of them are complex ions, which we calculated in salts of our own choice. We haven't compared this nucleus's calculated couplings with measured ones.", "Spin–orbit coupling is left out, which can move the gradients at and beside Th and Os. In our tests it moved some heavy elements' by next to nothing, and Bi's in Bi₂Se₃ by over half."], "structure": {"cell": {"a": 4.224, "c": 9.762}, "sites": [["Th", "2a", 0, 0, 0], ["Os", "4d", 0, 0.5, 0.25], ["Si", "4e", 0, 0, 0.3677]], "relaxed_in": "r²SCAN", "starting_structure": "a calculated one from the Materials Project"}, "values": {"sites": {"Os": {"isomer_shift_mm_per_s": 0.08, "quadrupole_coupling_mm_per_s": 7.29, "Vzz_1e21_V_per_m2": 10.2, "asymmetry": 0, "Vzz_axis": "along c"}}}, "ground_state": {"method": "r²SCAN", "program": "dft", "energy_above_hull_meV_per_atom": 0, "magnetic_order": "none"}, "notes_on_the_results": {"notes": ["By Löwdin's projections in the DFT code, Os's d orbitals hold 7.22 electrons, and dxy + dx²−y² − (dxz + dyz)/2 − dz² is −0.15, with z along the axis of Vzz. These counts move charge from anions to cations, so they compare only between sites with like neighbours, and to about 0.03 electron. A positive imbalance makes Vzz more positive, but uneven p orbitals, which aren't counted, often outweigh it."]}, "run_times": {"this_property": ["r²SCAN single point with electric field gradients (5 atoms, 4,800 k-points): 64 s on 4 vCPUs (Intel Xeon).", "r²SCAN single point with electric field gradients on a coarser k-mesh as a check (5 atoms, 2,025 k-points): 29 s on 4 vCPUs (Intel Xeon).", "r²SCAN single point (5 atoms, 1,125 k-points): 9 s on 4 vCPUs (AMD EPYC).", "Together these used 6.8 vCPU-minutes."]}}